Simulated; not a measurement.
{"formula": "Zn2SnO4", "space_group": "P4_122", "property": "a dopant's or impurity's charge states, levels and formation energy", "of": {"defect": "In on Zn's site", "site": ["Zn", "4a", 0, 0.225, 0]}, "series": ["Guests on Zn's site in Zn2SnO4 (P4_122)", "In on Zn's site in different crystals"], "results": {"r²SCAN": {"method": {"name": "r²SCAN supercell at one k-point, searched from several starting structures in PBEsol, corrected for its size, and set against HSE06's band edges, with the energies of the states that are stable or nearly so from a larger supercell of 280 atoms", "program": "VASP 6.6.1 for the supercells and the alignment of the band edges, and our DFT code for the host's permittivities, gap in HSE06 and competing phases, with our own scripts for the search, the relaxations and the size correction", "known_error": "As it's run here, 16 levels of single donors were 0.12 eV from measured ones on average, or 39% of their mean depth. It gave no value for 4 more, which may be the harder ones. The tests of the method as it's run here weren't blind: the calculation, and our rules for which values count, were refined after results on those cases had been seen, though nothing was fitted to them. With earlier builds and no larger supercell, a blind test missed our pass mark on 20 donors, whose depths were 0.15 eV from measured ones on average (75% of the mean depth). Formation energies were checked only for 8 interstitial 3d metals in Si, and were 0.43 eV (16%) from measured ones on average, and mostly too low.", "formation_energies": "They are VASP's, all lowered by 0.09 eV, which is our DFT code's difference from it on single points at a charge of +1, each with its own elements. That is because VASP's PAW files here are lighter."}, "values": {"host_band_gap_in_HSE06_eV": 3.27, "stable_charges": [1, 0], "further_charges_may_be_stable": true, "transition_levels": [{"charges": "+1/0", "rests_on": "a hydrogen-like model with r²SCAN's band mass", "above_valence_band_eV": 3.24, "below_conduction_band_eV": 0.03, "kind": "shallow donor"}], "formation_energy_with_fermi_level_at_valence_band_top_eV": {"+1": -2.74, "0": 0.5}, "formation_energy_with_fermi_level_in_mid_gap_eV": -1.1, "growth_for_these_energies": {"favours_the_defect": "most", "chemical_potentials_from_elements_at_0_K_eV": {"In": -0.42, "Zn": -0.48}, "in_equilibrium_with": ["the phases into which the crystal would decompose, in its place", "elemental Sn", "solid ZnO from the Materials Project", "solid In₂O₃ from the Materials Project", "solid SnO₂ from the Materials Project"]}}, "bader_charges": {"method": "Bader's partition of r²SCAN's density in our DFT code, on VASP's structures and spins, in units of e. They are usually much smaller than formal charges.", "by_the_cell's_charge": {"+1": {"guest": 1.94, "atom_that_it_replaces": 1.35, "nearest_neighbours": [{"element": "O", "count": 6, "mean_charge": -1.3, "in_the_perfect_crystal": -1.31}]}}}, "second_code": {"method": "Our DFT code repeated the stable states in r²SCAN as single points on VASP's structures and spins, with its own PAW files and its own energies of the elements. It then searched each for a lower electronic state, with the spin free and the atoms held. The structures, the band edges, any change in a larger supercell and any hydrogen-like estimate are taken from the first calculation, so those aren't checked.", "formation_energy_from_the_elements_in_mid_gap": {"VASP_eV": -0.96, "dft_eV": -1.05, "difference_as_percent": -9.0}, "search_by_charge": {"+1": "It found no state more than 0.05 eV lower."}}}, "HSE06": {"method": {"name": "HSE06 supercell at one k-point, with the atoms relaxed from where r²SCAN left them after a search in PBEsol, and corrected for its size, with r²SCAN's changes of energy in a larger supercell of 280 atoms", "program": "Our DFT code, after the semilocal runs in VASP 6.6.1, with our own scripts for the search, the relaxations and the size correction", "known_error": "As it's run here, 19 levels of single donors were 0.10 eV from measured ones on average, or 32% of their mean depth. It gave no value for 1 more, which may be the harder ones. The tests of the method as it's run here weren't blind: the calculation, and our rules for which values count, were refined after results on those cases had been seen, though nothing was fitted to them. With an earlier build of VASP, no larger supercell and the atoms held, a blind test missed our pass mark on 20 donors, whose depths were 0.13 eV from measured ones on average (59% of the mean depth)."}, "values": {"host_band_gap_eV": 3.31, "stable_charges": [1, 0], "further_charges_may_be_stable": true, "transition_levels": [{"charges": "+1/0", "rests_on": "a hydrogen-like model with r²SCAN's band mass", "above_valence_band_eV": 3.28, "below_conduction_band_eV": 0.03, "kind": "shallow donor"}]}}, "DD-RSH-CAM": {"method": {"name": "DD-RSH-CAM supercell at one k-point, with the atoms relaxed from where r²SCAN left them after a search in PBEsol, and corrected for its size, with r²SCAN's changes of energy in a larger supercell of 280 atoms", "program": "Our DFT code, after the semilocal runs in VASP 6.6.1, with our own scripts for the search, the relaxations and the size correction", "known_error": "As it's run here, 20 levels of single donors were 0.15 eV from measured ones on average, or 50% of their mean depth, and mostly too deep. The tests of the method as it's run here weren't blind: the calculation, and our rules for which values count, were refined after results on those cases had been seen, though nothing was fitted to them. With an earlier build of VASP, no larger supercell and the atoms held, a blind test missed our pass mark on 17 donors, whose depths were 0.19 eV from measured ones on average (79% of the mean depth)."}, "values": {"host_band_gap_eV": 4.78, "stable_charges": [1, 0], "further_charges_may_be_stable": true, "transition_levels": [{"charges": "+1/0", "rests_on": "a hydrogen-like model with r²SCAN's band mass", "above_valence_band_eV": 4.75, "below_conduction_band_eV": 0.03, "kind": "shallow donor"}]}}}, "agreement": "The functionals r²SCAN, HSE06 and DD-RSH-CAM agree that this defect can turn positive (a donor level), and that it is stable at a charge of +1 and 0. A level counts here however deep it is, and needn't dope the crystal. Further charges may be stable in each. The one level that can be compared is (+1/0): r²SCAN, HSE06 and DD-RSH-CAM make it shallow by the same hydrogen-like model, and differ by under 1% of the gap. These results aren't independent: the hybrids start from r²SCAN's structures and spins, or from each other's, and try no other charge, and r²SCAN takes HSE06's band edges.", "formation_energy_from_the_elements_in_mid_gap": {"about": "The guest comes from its element at 0 K, and any atom that it replaces returns to its own, so no compound limits their chemical potentials. The Fermi level is in the middle of HSE06's gap, and each method has its own lowest charge there. The elements have r²SCAN's structures and magnetic orders in each method, but for weak moments and moves worth under 0.05 eV, and any change that r²SCAN found in a larger supercell is added in each. Unless it's noted otherwise, the r²SCAN and rev-vdW-DF2 values are VASP's, shifted by our DFT code's difference from it on single points in r²SCAN. The HSE06 value comes from the same code and supercells as its levels, with no dispersion forces. The rev-vdW-DF2 value comes from single points in VASP on r²SCAN's structures and spins, at each charge within 0.5 eV of the lowest in r²SCAN. HSE06's and rev-vdW-DF2's formation energies haven't been checked against measurements.", "r²SCAN": {"program": "VASP, shifted towards our DFT code", "charge": 1, "energy_eV": -1.05}, "HSE06": {"program": "our DFT code", "charge": 1, "energy_eV": -0.81, "by_charge_with_fermi_level_at_valence_band_top_eV": {"+1": -2.47}}, "rev-vdW-DF2": {"program": "VASP, shifted towards our DFT code", "charge": 1, "energy_eV": -0.8}, "agreement": {"on_the_sign": "they agree", "spread_eV": 0.25, "spread_as_percent_of_the_mean_size": 28}}, "explaining_quantities": {"about": "These are for the first supercell, and the charges that came out stable, except those whose energy is only an estimate. Each functional relaxes from the last one's structure, and stops once it's predicted to gain under 8 meV more (16 in r²SCAN, after its first step), so distances may be a few hundredths of an Å off its own minimum, or still the last one's. One k-point can split bonds that should be equal, by as much as 6% for a soft centre in a narrow gap, and so a splitting of that size doesn't show a real distortion. A guest's move off its site may be false too. Orbitals are Kohn–Sham ones at the supercell's one k-point, which misses the band edges, and count from that functional's own valence-band top with no correction for the cell's charge, so they aren't transition levels. The nearest atoms needn't all be bonded.", "host_band_edges_on_r²SCAN's_structure_with_the_mean_potentials_aligned": {"r²SCAN": {"valence_band_top_eV": 0.0, "conduction_band_bottom_eV": 2.01}, "HSE06": {"valence_band_top_eV": -0.96, "conduction_band_bottom_eV": 2.31}}, "host_static_permittivity_in_r²SCAN_principal_values": [10.9, 10.9, 10.9], "r²SCAN": {"moments_and_shares": "within VASP's atomic spheres", "nearest_atoms_of_the_replaced_atom_Å": {"O": [2.05, 2.05, 2.11, 2.11, 2.22, 2.22]}, "by_charge": {"+1": {"nearest_atoms_Å": {"O": [2.11, 2.11, 2.15, 2.15, 2.21, 2.21]}, "guest_off_its_site_Å": 0.02, "largest_move_of_a_host_atom_Å": 0.08, "the_cell's_moment_μB": 0, "highest_filled_orbital": {"eV": -0.09, "percent_on_the_guest": 0}, "lowest_empty_orbital": {"eV": 2.64, "percent_on_the_guest": 2}}}}, "HSE06": {"moments_and_shares": "Hirshfeld's and Voronoi's, in our DFT code", "nearest_atoms_of_the_replaced_atom_Å": {"O": [2.05, 2.05, 2.11, 2.11, 2.22, 2.22]}, "by_charge": {"+1": {"nearest_atoms_Å": {"O": [2.1, 2.11, 2.14, 2.14, 2.2, 2.2]}, "guest_off_its_site_Å": 0.01, "largest_move_of_a_host_atom_Å": 0.08, "the_cell's_moment_μB": 0, "highest_filled_orbital": {"eV": -0.06, "percent_on_the_guest": 0}, "lowest_empty_orbital": {"eV": 3.94, "percent_on_the_guest": 1}}}}, "DD-RSH-CAM": {"moments_and_shares": "Hirshfeld's and Voronoi's, in our DFT code", "nearest_atoms_of_the_replaced_atom_Å": {"O": [2.05, 2.05, 2.12, 2.12, 2.22, 2.22]}, "by_charge": {"+1": {"nearest_atoms_Å": {"O": [2.1, 2.1, 2.14, 2.14, 2.2, 2.2]}, "guest_off_its_site_Å": 0.02, "largest_move_of_a_host_atom_Å": 0.08, "the_cell's_moment_μB": 0, "highest_filled_orbital": {"eV": -0.05, "percent_on_the_guest": 0}, "lowest_empty_orbital": {"eV": 5.42, "percent_on_the_guest": 1}}}}}, "structure": {"host": {"relaxed_in": "r²SCAN", "relaxed_by": "our DFT code", "cell": {"a": 6.133, "c": 8.615}, "sites": [["Zn", "4a", 0, 0.225, 0], ["Zn", "4c", 0.2538, 0.2538, 0.375], ["Sn", "4b", 0.5, 0.2339, 0], ["O", "8d", 0.0103, 0.2554, 0.7561], ["O", "8d", 0.2574, 0.4776, 0.9901]], "starting_structure": "a calculated one from the Alexandria database"}, "defect_in_r²SCAN": {"supercell_vectors_Å": [[6.133, 6.133, -8.615], [6.133, -6.133, -8.615], [-6.133, 6.133, -8.615]], "the_16_nearest_atoms_from_the_guest_by_charge_Å": {"+1": [["O", -1.62, -1.35, 0.06], ["O", 1.62, -1.35, -0.06], ["O", -0.08, 0.18, 2.14], ["O", 0.08, 0.18, -2.14], ["O", -1.59, 1.53, 0.1], ["O", 1.6, 1.53, -0.1], ["Zn", -1.44, -1.4, 2.21], ["Zn", 1.44, -1.4, -2.21], ["Sn", -3.13, 0.04, 0.02], ["Sn", 3.14, 0.04, -0.02], ["Sn", -1.47, 1.7, 2.19], ["Sn", 1.48, 1.7, -2.2], ["Zn", -1.57, -2.99, -1.1], ["Zn", 1.57, -2.99, 1.1], ["O", -2.94, 0.19, 2.08], ["O", 2.94, 0.19, -2.08]]}}}, "notes": {"on all the methods": ["Charges from +1 to −1 were calculated, in a supercell of 112 atoms whose images lie 12.2 Å apart. There, at one mean-value k-point, away from Γ, VASP relaxed 26 defect structures with PBEsol, and then, with r²SCAN, the best at each charge that the defect held. A relaxation stops, often at its first step in the second functional, once it is predicted to gain under 4 meV more in the first or 8 meV in the second (16 after its first step), and that gain is counted. One that runs out of steps may have up to 50 meV left. The size correction (after Kumagai and Oba) uses a static permittivity of 10.9. Of the structures in PBEsol, 4 began from random distortions on the reported site, at a charge of +1. Where PBEsol left other forms near the best there, the lowest few were relaxed in r²SCAN too. That stage found no clearly lower state that is counted. Each of two sites of Zn had its own search through the charges. The numbers here are for the site Zn1, on which the defect costs least in r²SCAN, to within 0.05 eV, at a charge of +1.", "At a charge of −1 the extra electrons spread widely from each of the search's usual starting structures that settled in PBEsol, whose conduction band lies too low. So four distorted starting structures were relaxed again at a k-point where that band lies 0.85 eV higher. None gave a settled structure with those electrons localised in the gap. A DX centre isn't ruled out.", "The levels on the other site are only for information, and are from r²SCAN's energies in the first supercell, counted from HSE06's valence-band top. On Zn2 it costs 0.12 eV more in mid-gap, and has (+1/0) shallow, about 0.028 eV from the conduction-band bottom by a hydrogen-like model.", "Only the nearest neighbours are listed, so longer bonds may be left out.", "An element's sites are numbered in the order in which the structure lists them.", "Every value leaves out spin–orbit coupling, which in r²SCAN hardly changes the host's gap.", "The host was relaxed with its symmetry kept. On a coarser k-mesh that both codes took, VASP's gap with the supercell's PAW files differs from our DFT code's in HSE06 by −0.052 eV (−1.6%), and in DD-RSH-CAM by −0.070 eV (−1.5%). The conduction-band bottom is set by our DFT code's gap, so depths below it from VASP's cells would change by as much against VASP's own.", "DD-RSH-CAM's share of exact exchange comes from the electronic permittivity in r²SCAN, and wasn't made self-consistent. Fitted to the screening in the random-phase approximation on r²SCAN's bands, its inverse range is 1.46 Å⁻¹.", "The search can still miss a lower structure. In 91 settled defects of a random sample, twelve further random starting structures at each charge that they held lowered the least energy at some Fermi level by over 0.1 eV in 11, in r²SCAN's first supercell. The median of those falls was 0.4 eV (17% of the gap), and the largest 1.9 eV. Counting unstable charges too, 27 of 424 states fell by over 0.1 eV. This record's values include no such further random structures.", "To scale any error here, 0.1 eV is 3.1% of this crystal's gap in HSE06. The tests and other runs of ours that the methods' notes cite mostly used earlier builds of the programs."], "on r²SCAN": ["Aligned by the mean electrostatic potential, HSE06's valence-band top lies 0.96 eV below r²SCAN's, and its conduction-band bottom 0.30 eV above r²SCAN's, whose gap is 2.01 eV with the supercell's settings. Unless it is said below, a deep level stays put while those edges move, so its depth changes by that edge's shift.", "With r²SCAN, VASP also relaxed the states that are stable or nearly so in a larger supercell, of 280 atoms whose images lie 16.2 Å apart, and corrected them likewise. That changed their energies by −0.02 eV at +1. The results include those changes, while the structures are the first cell's. Any other charge takes the change of the nearest one that was repeated. Counting from the valence-band top, the first cell alone gave (+1/0) shallow, about 0.028 eV from the conduction-band bottom by a hydrogen-like model.", "The level (+1/0) is shallow: no deeper state of its electron was found by a search that began in PBEsol, and a hydrogen-like model with a calculated band mass of 0.25 free-electron masses binds it by roughly 0.028 eV.", "At a charge of +1, it has 6 O at 2.11 to 2.21 Å, where Zn had 6 O at 2.05 to 2.21 Å.", "These energies put the crystal 7 meV per atom above its competing phases of other formulas, which is within the functional's error, so it is taken as level with them, which narrows the chemical potentials' range or fixes them.", "O₂ is taken as no richer than at 1000 K and 1 bar, and all else is at 0 K. With the Fermi level less than 2.74 eV above the valence-band top its energy is below zero, so it would form until it had pushed the Fermi level back.", "HSE06 often makes so wide a gap too narrow, by a few tenths of an eV or, in the widest, by over 2 eV, so levels may lie further from one edge or both than is given, and one just inside the true gap may be missed. The edges' error also passes into the formation energies of charged states, and of those with a shallow or localised carrier.", "The chemical potentials rest on energies at 0 K in r²SCAN, by our DFT code, of the elements, the host and any competing phases, each relaxed within its symmetry and searched for lower magnetic states in small cells. Those phases were picked from lists of known and predicted crystals by earlier calculations and learned potentials' estimates, so one may have been missed. Unmeasured cells that seem to be only the host with a little of the guest weren't counted."], "on HSE06": ["Our DFT code then relaxed the perfect cell and two of the defect's structures in HSE06, on the same lattice. The perfect cell's atoms moved by up to 0.02 Å, which gained 0.13 eV, and the defect's structures were given the same moves beforehand. The valence-band top and the gap of 3.31 eV are HSE06's by our DFT code for the crystal's own cell, whose atoms were relaxed likewise, but on a k-mesh and with its symmetry kept. That widened the gap by 0.04 eV.", "At each structure's end our DFT code searched for a lower electronic state, with the net spin free. The atoms were held in that search, so it can miss a state that is lower only once they have moved. For the states that count it found none more than 0.03 eV lower.", "With r²SCAN, VASP also relaxed the states that are stable or nearly so in a larger supercell, of 280 atoms whose images lie 16.2 Å apart, and corrected them likewise. That changed their energies by −0.02 eV at +1. HSE06 wasn't run in that cell, and its energies at those charges are given the same changes. Any other charge takes the change of the nearest one that was repeated.", "As the Fermi level rises through the gap, the defect's charge goes from +1 to 0. (+1/0) is shallow: no deeper state of its electron was found, and a hydrogen-like model with a calculated band mass of 0.25 free-electron masses binds it by roughly 0.028 eV. No negative state was found to be stable in the gap.", "Counting from the valence-band top, the study from r²SCAN's energies, in HSE06's gap of 3.27 eV on r²SCAN's structure, has (+1/0) shallow, about 0.028 eV from the conduction-band bottom by a hydrogen-like model.", "At a charge of +1, it has 6 O at 2.10 to 2.20 Å, where Zn had 6 O at 2.05 to 2.21 Å.", "In HSE06 some of the charge is in a band at a charge of 0, so that state is left out.", "The defect's own relaxation in HSE06 gained 0.01 eV at +1.", "These further numbers aren't settled. A state at a charge of 0 isn't counted, since some of the charge is in a band. If it is counted, then by HSE06's own states, at +1 and 0, (+1/0) lies 0.41 eV inside the conduction band. The energy of so spread an electron depends on the cell. At its one k-point, the perfect crystal's lowest empty level lies 0.71 eV above the conduction-band bottom, and the electron gains up to 0.10 eV by exchange with itself.", "A shallow level's depth isn't the hybrid's own, since the model takes the mass and permittivity that the study in r²SCAN used. HSE06 often makes so wide a gap too narrow, by a few tenths of an eV or, in the widest, by over 2 eV, so levels may lie further from one edge or both than is given, and one just inside the true gap may be missed."], "on DD-RSH-CAM": ["Our DFT code then relaxed the perfect cell and two of the defect's structures in DD-RSH-CAM, on the same lattice. The perfect cell's atoms moved by up to 0.04 Å, which gained 0.55 eV, and the defect's structures were given the same moves beforehand. The valence-band top and the gap of 4.78 eV are DD-RSH-CAM's by our DFT code for the crystal's own cell, whose atoms were relaxed likewise, but on a k-mesh and with its symmetry kept. That widened the gap by 0.08 eV. DD-RSH-CAM's share of exact exchange falls from 100% at short range to 24% at long range, which is the inverse of the crystal's electronic permittivity, and is half way between at 0.3 Å.", "At each structure's end our DFT code searched for a lower electronic state, with the net spin free. The atoms were held in that search, so it can miss a state that is lower only once they have moved. For the states that count it found none more than 0.03 eV lower.", "With r²SCAN, VASP also relaxed the states that are stable or nearly so in a larger supercell, of 280 atoms whose images lie 16.2 Å apart, and corrected them likewise. That changed their energies by −0.02 eV at +1. DD-RSH-CAM wasn't run in that cell, and its energies at those charges are given the same changes. Any other charge takes the change of the nearest one that was repeated.", "As the Fermi level rises through the gap, the defect's charge goes from +1 to 0. (+1/0) is shallow: no deeper state of its electron was found, and a hydrogen-like model with a calculated band mass of 0.25 free-electron masses binds it by roughly 0.028 eV. No negative state was found to be stable in the gap.", "Counting from the valence-band top, the study from r²SCAN's energies, in HSE06's gap of 3.3 eV, has (+1/0) shallow, about 0.028 eV from the conduction-band bottom by a hydrogen-like model.", "At a charge of +1, it has 6 O at 2.10 to 2.20 Å, where Zn had 6 O at 2.05 to 2.21 Å.", "In DD-RSH-CAM some of the charge is in a band at a charge of 0, so that state is left out.", "The defect's own relaxation in DD-RSH-CAM gained 0.02 eV at +1.", "These further numbers aren't settled. A state at a charge of 0 isn't counted, since some of the charge is in a band. If it is counted, then by DD-RSH-CAM's own states, at +1 and 0, (+1/0) lies 0.12 eV inside the conduction band. The energy of so spread an electron depends on the cell. At its one k-point, the perfect crystal's lowest empty level lies 0.74 eV above the conduction-band bottom, and the electron gains up to 0.40 eV by exchange with itself.", "A shallow level's depth isn't the hybrid's own, since the model takes the mass and permittivity that the study in r²SCAN used. In our tests on oxides of Zn, Cd or main-group metals, DD-RSH-CAM's gap was usually wider than the measured one, in nine of them by 0.7 eV on average. So this gap may be too wide, and levels may lie nearer one edge or both than is given."]}, "run_times": ["HSE06 single point, with a search for lower states, in our DFT code (112 atoms): 18 s on one H100.", "HSE06 relaxation, with a search for lower states, in our DFT code (112 atoms): 21 s on one H200.", "HSE06 band edges of the host in our DFT code (28 atoms): 30 s on 16 vCPUs (AMD EPYC).", "HSE06 relaxation of the host's own cell in our DFT code (28 atoms): 87 s on 8 vCPUs (AMD EPYC).", "HSE06 band edges of the host in our DFT code (28 atoms): 61 s on 8 vCPUs (AMD EPYC).", "HSE06 relaxation, with a search for lower states, in our DFT code, 2 runs (112 atoms): 1,707 to 2,914 s each on 16 vCPUs (Intel Xeon).", "DD-RSH-CAM single point, with a search for lower states, in our DFT code (112 atoms): 419 s on 16 vCPUs (AMD EPYC).", "DD-RSH-CAM relaxation, with a search for lower states, in our DFT code, 3 runs (112 atoms): 544 to 3,584 s each on 16 vCPUs (AMD EPYC, Intel Xeon).", "DD-RSH-CAM band edges of the host in our DFT code (28 atoms): 41 s on 16 vCPUs (AMD EPYC).", "DD-RSH-CAM relaxation of the host's own cell in our DFT code (28 atoms): 169 s on 8 vCPUs (Intel Xeon).", "DD-RSH-CAM band edges of the host in our DFT code (28 atoms): 123 s on 8 vCPUs (AMD EPYC).", "HSE06 single point of a reference in our DFT code, 2 runs (1 to 2 atoms): 26 to 28 s each on 8 vCPUs (AMD EPYC).", "r²SCAN single point, with a search for lower states, in our DFT code, 2 runs (112 atoms): 63 to 66 s each on 16 vCPUs (Intel Xeon).", "r²SCAN single point of a reference in our DFT code, 2 runs (1 to 2 atoms): 4 to 6 s each on 8 vCPUs (AMD EPYC)."]}